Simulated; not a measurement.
{"material": "amorphous Sc₀.₇Hf₀.₃O₁.₆₅ on monolayer WS₂", "family": "amorphous insulators on monolayer channels", "design": {"channel": "WS2", "host": "Sc", "guest": "Hf", "share": 0.3, "nitrogen": 0}, "what": "one periodic stack of amorphous Sc₀.₇Hf₀.₃O₁.₆₅ and monolayer WS₂, with two interfaces", "formula": "Hf13Sc30W12H8O75S24", "method": "A stack is periodic, with one perfect trigonal prismatic sheet of 12 formula units between the two faces of a film of the insulator. The film was melted and quenched alone by the learned potential PET-MAD, with every mass set to 25 u, and four hydrogens on each face, which extra anions balance (two H₂O in an oxide). Restraints kept it within 21 Å, the anions apart, and each hydrogen on an anion near its face. That potential, with D3's dispersion, laid the sheet on the film and set the stack's height. Then r²SCAN+rVV10 relaxed its atoms for up to about eight steps at Γ, and r²SCAN at one other k-point lined up the sheet and the film's middle by the potentials at their atoms. The insulator's edges are medians over 6 cells of the glass alone, which PET-MAD quenched and r²SCAN relaxed. They are from PBE0 with 1/ε∞ of exact exchange, in one snapshot of PET-MAD's zero-point and 300 K vibrations. The sheet is cut from the 2H crystal, as r²SCAN+rVV10 relaxes that. Its edges are the free sheet's in HSE06, each moved as spin–orbit coupling moves r²SCAN's. The code is our DFT code, but for the crystal, the spin–orbit shifts and the glass's ε∞, which are VASP's.", "check_against_measurements": {"summary": "This method failed its check, against 20 barriers for holes by photoemission on MoS₂ and WS₂ of one or more layers. A change of insulator was 1.31 eV off (root mean square), where 0.5 was allowed and predicting no change gives 1.28. The values were 1.0 eV off, and the worst, one each of TiO₂ and ZnO, 2.5 eV. Three changes of channel on silica were 0.95 eV off, against 0.57. Six conduction edges by internal photoemission were from 0.4 eV too low to 1.4 eV too high. These figures are from before hydrogen was tethered to the anions in the melt. The channel's gap, which the barrier for electrons subtracts, is unchecked, as are the density, the permittivity and the bonds.", "properties": {}}, "caveats": ["The barriers rest on the dipoles of the film's faces, which the potential and the assumed amount of hydrogen set, and the standard errors leave that out. The potential feels no long-range field, and nothing keeps a film unpolarised. So a stack's barriers are for the film's middle, between faces whose own can differ by 2 eV. An insulator that is grown on a sheet may meet it quite differently, and its screening of the sheet's gap isn't included.", "A stack has a gap if r²SCAN gives it over 0.3 eV at its one k-point. The others are averaged in, and the mean is unsound if they are the majority.", "By our own rule, a cell is partly crystallised if its cations' strongest Bragg peak is over half a perfect crystal's. Glassy ones have 0.15 to 0.4 of it, and some lie between.", "The hybrid's gaps of these glasses can miss those of real films by about 2 eV either way. Silica's is 9.9 eV against a measured 8.9 (Afanas'ev and Stesmans, 2000).", "The quick quench leaves defects in some films, such as molecules of water, or silicon with under four anions."], "this_stack": {"electron_barrier_ev": 1.852, "hole_barrier_ev": 2.022, "r2scan_gap_at_one_k_point_ev": 2.442}, "mean_of_all_stacks": {"electron_barrier_ev": 2.224, "hole_barrier_ev": 1.654, "percent_with_a_gap": 100.0}, "partly_crystallised": false, "strongest_bragg_peak_of_the_cations": 0.266, "closest_pair_across_without_hydrogen": {"atoms": "S–O", "angstrom": 2.78}, "hydrogens_on_no_anion": 0, "oxygens_with_two_or_more_hydrogens": 0, "quench_ps": 14.7, "structure_from_learned_potential": {"lattice_angstrom": [[10.97, 0.0, 0.0], [-5.485, 9.5, 0.0], [0.0, 0.0, 23.779]], "sites_fractional": [["W", 0.1596, 0.658, 0.0545], ["S", 0.8261, 0.3242, 0.9887], ["S", 0.8259, 0.3253, 0.1205], ["W", 0.3262, 0.9912, 0.0545], ["S", 0.9932, 0.658, 0.989], ["S", 0.9932, 0.6582, 0.12], ["W", 0.1595, 0.1576, 0.0539], ["S", 0.8264, 0.8252, 0.9889], ["S", 0.8271, 0.8255, 0.1203], ["W", 0.3266, 0.4919, 0.0537], ["S", 0.9929, 0.1581, 0.9888], ["S", 0.9937, 0.1578, 0.1202], ["W", 0.4933, 0.8247, 0.0548], ["S", 0.1573, 0.4899, 0.9896], ["S", 0.1603, 0.4915, 0.12], ["W", 0.4937, 0.3248, 0.0539], ["S", 0.1601, 0.9911, 0.9884], ["S", 0.1599, 0.9924, 0.12], ["W", 0.6603, 0.6584, 0.0548], ["S", 0.3261, 0.3252, 0.9882], ["S", 0.3271, 0.3258, 0.1186], ["W", 0.8264, 0.9916, 0.0547], ["S", 0.4941, 0.6589, 0.9892], ["S", 0.4923, 0.6575, 0.1201], ["W", 0.6597, 0.1581, 0.0547], ["S", 0.3266, 0.824, 0.9892], ["S", 0.3262, 0.8246, 0.1203], ["W", 0.8259, 0.491, 0.0543], ["S", 0.4929, 0.1571, 0.9887], ["S", 0.4926, 0.1585, 0.12], ["W", 0.9933, 0.8252, 0.0544], ["S", 0.6599, 0.4922, 0.9886], ["S", 0.6594, 0.4912, 0.12], ["W", 0.9917, 0.3235, 0.0549], ["S", 0.6593, 0.9909, 0.989], ["S", 0.6597, 0.9916, 0.1207], ["O", 0.0912, 0.3317, 0.8452], ["O", 0.6559, 0.1276, 0.3716], ["O", 0.5939, 0.4644, 0.539], ["O", 0.4605, 0.0669, 0.5834], ["O", 0.3649, 0.1357, 0.3282], ["Hf", 0.7532, 0.505, 0.5941], ["Sc", 0.9702, 0.0889, 0.3862], ["O", 0.8653, 0.5112, 0.5204], ["O", 0.2372, 0.261, 0.7608], ["O", 0.8547, 0.7581, 0.3133], ["O", 0.7258, 0.4034, 0.3998], ["O", 0.1644, 0.5711, 0.538], ["O", 0.8652, 0.931, 0.4491], ["Hf", 0.301, 0.6174, 0.6147], ["O", 0.2964, 0.1667, 0.6588], ["Sc", 0.8449, 0.3218, 0.3535], ["O", 0.7822, 0.2739, 0.7274], ["Sc", 0.44, 0.5001, 0.3918], ["Sc", 0.9628, 0.3918, 0.5217], ["Hf", 0.3024, 0.9739, 0.6511], ["O", 0.9828, 0.541, 0.7457], ["O", 0.483, 0.7848, 0.4084], ["O", 0.0822, 0.0191, 0.3452], ["O", 0.9623, 0.4042, 0.4371], ["O", 0.5987, 0.3495, 0.6403], ["Sc", 0.3193, 0.986, 0.5135], ["O", 0.2232, 0.814, 0.7216], ["O", 0.1893, 0.8854, 0.5784], ["Sc", 0.634, 0.6795, 0.5425], ["O", 0.8687, 0.6886, 0.4195], ["O", 0.4748, 0.3459, 0.434], ["Sc", 0.5354, 0.2339, 0.3777], ["O", 0.7335, 0.8832, 0.5716], ["Hf", 0.5604, 0.9367, 0.5747], ["O", 0.8958, 0.3954, 0.841], ["O", 0.9976, 0.0734, 0.6606], ["Hf", 0.0968, 0.0533, 0.7345], ["O", 0.6603, 0.3466, 0.3002], ["Hf", 0.2667, 0.2581, 0.4691], ["O", 0.2709, 0.0643, 0.7767], ["O", 0.9874, 0.2466, 0.5614], ["Hf", 0.7371, 0.92, 0.766], ["O", 0.7732, 0.9474, 0.3501], ["O", 0.3099, 0.539, 0.3397], ["O", 0.4589, 0.4301, 0.7089], ["O", 0.0857, 0.9094, 0.6709], ["O", 0.6363, 0.6092, 0.6246], ["O", 0.4143, 0.8733, 0.5038], ["O", 0.2982, 0.2569, 0.551], ["Sc", 0.7835, 0.5485, 0.3296], ["O", 0.4722, 0.8672, 0.2939], ["Sc", 0.4351, 0.3642, 0.6162], ["Sc", 0.9693, 0.4217, 0.6789], ["O", 0.9882, 0.2589, 0.3496], ["Sc", 0.5752, 0.0843, 0.7782], ["O", 0.7086, 0.0802, 0.6182], ["Sc", 0.6932, 0.5013, 0.4632], ["O", 0.4126, 0.9022, 0.8051], ["Hf", 0.6236, 0.6295, 0.7105], ["O", 0.1193, 0.6004, 0.64], ["O", 0.3155, 0.6178, 0.892], ["O", 0.2578, 0.4118, 0.6329], ["Sc", 0.5592, 0.9861, 0.4377], ["Sc", 0.2213, 0.88, 0.8037], ["Sc", 0.155, 0.546, 0.8434], ["O", 0.7889, 0.8344, 0.6957], ["O", 0.7372, 0.0777, 0.8151], ["O", 0.7695, 0.5824, 0.7373], ["Sc", 0.7758, 0.4227, 0.7781], ["Hf", 0.7459, 0.7698, 0.3882], ["Sc", 0.3965, 0.7832, 0.7331], ["O", 0.1897, 0.0427, 0.461], ["O", 0.7893, 0.2024, 0.2694], ["O", 0.2047, 0.6157, 0.4182], ["Hf", 0.336, 0.7295, 0.347], ["O", 0.1923, 0.7964, 0.3582], ["Sc", 0.2288, 0.1982, 0.3062], ["Sc", 0.235, 0.9831, 0.3815], ["O", 0.0589, 0.2104, 0.4571], ["Sc", 0.1388, 0.4053, 0.4005], ["O", 0.2682, 0.5849, 0.7734], ["Sc", 0.1198, 0.2008, 0.6024], ["O", 0.6167, 0.5831, 0.3486], ["O", 0.0132, 0.009, 0.5548], ["O", 0.3927, 0.8314, 0.6351], ["O", 0.5993, 0.9449, 0.7242], ["O", 0.9467, 0.0636, 0.7775], ["O", 0.9538, 0.5304, 0.3364], ["Sc", 0.9906, 0.8665, 0.4878], ["Sc", 0.0634, 0.6845, 0.5639], ["Sc", 0.8732, 0.0634, 0.5194], ["O", 0.0573, 0.3302, 0.7181], ["O", 0.4764, 0.0962, 0.7027], ["Sc", 0.3373, 0.6644, 0.4813], ["O", 0.5776, 0.2758, 0.7934], ["Hf", 0.2694, 0.4358, 0.7242], ["O", 0.1106, 0.7738, 0.4818], ["O", 0.0199, 0.8525, 0.7758], ["Sc", 0.9274, 0.238, 0.7891], ["O", 0.8399, 0.3787, 0.6122], ["O", 0.3112, 0.4687, 0.4624], ["Hf", 0.9938, 0.7165, 0.716], ["Sc", 0.6639, 0.0127, 0.306], ["Hf", 0.8986, 0.8738, 0.6207], ["O", 0.4563, 0.6909, 0.5553], ["O", 0.4242, 0.0592, 0.431], ["O", 0.9164, 0.6748, 0.6342], ["O", 0.1164, 0.7126, 0.8589], ["O", 0.8496, 0.732, 0.545], ["O", 0.2549, 0.2989, 0.379], ["O", 0.1876, 0.2435, 0.2354], ["Sc", 0.4186, 0.2388, 0.7396], ["Sc", 0.6553, 0.2015, 0.6523], ["O", 0.6901, 0.0556, 0.501], ["O", 0.6061, 0.7211, 0.7812], ["Sc", 0.0301, 0.6275, 0.4138], ["O", 0.4223, 0.6377, 0.6855], ["O", 0.6156, 0.6459, 0.4548], ["H", 0.2102, 0.2926, 0.2003], ["H", 0.8743, 0.2243, 0.2495], ["H", 0.9488, 0.8392, 0.3115], ["H", 0.6492, 0.3025, 0.2642], ["H", 0.8559, 0.351, 0.8767], ["H", 0.3962, 0.7053, 0.881], ["H", 0.1593, 0.3009, 0.8413], ["H", 0.0586, 0.7062, 0.8906]]}, "structure_after_r2scan": {"lattice_angstrom": [[10.97, 0.0, 0.0], [-5.485, 9.5, 0.0], [0.0, 0.0, 23.779]], "sites_fractional": [["W", 0.1537, 0.6327, 0.0492], ["S", 0.8197, 0.2987, 0.9832], ["S", 0.8197, 0.298, 0.1152], ["W", 0.3201, 0.9654, 0.0492], ["S", 0.9858, 0.6318, 0.9837], ["S", 0.9868, 0.6324, 0.1154], ["W", 0.1534, 0.1325, 0.0486], ["S", 0.82, 0.7987, 0.9833], ["S", 0.8205, 0.7995, 0.1154], ["W", 0.3206, 0.466, 0.0482], ["S", 0.9862, 0.132, 0.9827], ["S", 0.9871, 0.1321, 0.115], ["W", 0.4866, 0.7985, 0.0491], ["S", 0.1517, 0.4652, 0.9833], ["S", 0.154, 0.4653, 0.1148], ["W", 0.4871, 0.2989, 0.0484], ["S", 0.1534, 0.9651, 0.9829], ["S", 0.1537, 0.9666, 0.1151], ["W", 0.6539, 0.6323, 0.0497], ["S", 0.3203, 0.2991, 0.9821], ["S", 0.321, 0.2992, 0.1138], ["W", 0.8201, 0.9656, 0.0491], ["S", 0.4891, 0.633, 0.9834], ["S", 0.486, 0.6315, 0.1152], ["W", 0.653, 0.1316, 0.049], ["S", 0.3204, 0.7993, 0.9832], ["S", 0.3202, 0.7989, 0.1153], ["W", 0.8198, 0.4652, 0.0495], ["S", 0.4865, 0.1314, 0.9828], ["S", 0.4869, 0.1327, 0.1149], ["W", 0.9869, 0.7992, 0.0494], ["S", 0.6544, 0.4664, 0.9831], ["S", 0.6528, 0.4645, 0.1153], ["W", 0.9863, 0.2983, 0.0491], ["S", 0.6531, 0.9649, 0.983], ["S", 0.6534, 0.9655, 0.1152], ["O", 0.0944, 0.3359, 0.8455], ["O", 0.6573, 0.1364, 0.3735], ["O", 0.5947, 0.4717, 0.5414], ["O", 0.463, 0.0754, 0.5857], ["O", 0.3674, 0.1479, 0.3296], ["Hf", 0.7544, 0.5129, 0.5964], ["Sc", 0.9705, 0.0976, 0.3871], ["O", 0.8667, 0.5202, 0.5223], ["O", 0.2387, 0.2681, 0.7632], ["O", 0.8584, 0.7685, 0.316], ["O", 0.7284, 0.4135, 0.4015], ["O", 0.1654, 0.5792, 0.5396], ["O", 0.8682, 0.9402, 0.4507], ["Hf", 0.3034, 0.6255, 0.6164], ["O", 0.299, 0.1741, 0.6608], ["Sc", 0.8461, 0.3312, 0.3549], ["O", 0.7829, 0.2795, 0.729], ["Sc", 0.4419, 0.5092, 0.3933], ["Sc", 0.9632, 0.3997, 0.5232], ["Hf", 0.3033, 0.9794, 0.6542], ["O", 0.982, 0.5466, 0.7461], ["O", 0.4823, 0.7927, 0.4101], ["O", 0.0843, 0.0299, 0.3458], ["O", 0.9637, 0.4129, 0.4388], ["O", 0.6005, 0.3592, 0.6436], ["Sc", 0.321, 0.9953, 0.5158], ["O", 0.2245, 0.8197, 0.7243], ["O", 0.1917, 0.8928, 0.581], ["Sc", 0.6356, 0.6878, 0.5446], ["O", 0.8714, 0.6977, 0.4222], ["O", 0.4754, 0.3541, 0.4357], ["Sc", 0.5375, 0.2428, 0.3793], ["O", 0.7352, 0.8914, 0.5733], ["Hf", 0.562, 0.9437, 0.5766], ["O", 0.9004, 0.4053, 0.8418], ["O", 0.9997, 0.08, 0.6624], ["Hf", 0.0984, 0.0602, 0.7369], ["O", 0.6655, 0.3541, 0.302], ["Hf", 0.2687, 0.2671, 0.4704], ["O", 0.2729, 0.0705, 0.7775], ["O", 0.9885, 0.2537, 0.5628], ["Hf", 0.7377, 0.926, 0.7693], ["O", 0.7718, 0.9558, 0.3526], ["O", 0.3117, 0.5476, 0.3412], ["O", 0.4604, 0.4371, 0.7111], ["O", 0.0872, 0.9159, 0.6735], ["O", 0.6405, 0.6199, 0.6267], ["O", 0.4159, 0.8826, 0.5054], ["O", 0.2987, 0.263, 0.5522], ["Sc", 0.785, 0.558, 0.3304], ["O", 0.4728, 0.8753, 0.2958], ["Sc", 0.4353, 0.369, 0.6178], ["Sc", 0.9689, 0.4268, 0.6798], ["O", 0.9899, 0.2681, 0.3505], ["Sc", 0.5784, 0.0922, 0.7806], ["O", 0.7081, 0.0846, 0.6212], ["Sc", 0.6945, 0.5095, 0.4652], ["O", 0.415, 0.9099, 0.8072], ["Hf", 0.6237, 0.637, 0.7125], ["O", 0.1211, 0.6056, 0.6419], ["O", 0.3307, 0.621, 0.8901], ["O", 0.2616, 0.4196, 0.6342], ["Sc", 0.5603, 0.9942, 0.4395], ["Sc", 0.2256, 0.8887, 0.8065], ["Sc", 0.1617, 0.5498, 0.8462], ["O", 0.7913, 0.8417, 0.6987], ["O", 0.7398, 0.0858, 0.8178], ["O", 0.7701, 0.5904, 0.74], ["Sc", 0.7768, 0.4294, 0.7794], ["Hf", 0.7488, 0.779, 0.3904], ["Sc", 0.3983, 0.7896, 0.7359], ["O", 0.191, 0.0512, 0.4625], ["O", 0.791, 0.2093, 0.2704], ["O", 0.2054, 0.6232, 0.4196], ["Hf", 0.3357, 0.7373, 0.3486], ["O", 0.1938, 0.8062, 0.3612], ["Sc", 0.2303, 0.208, 0.3068], ["Sc", 0.2371, 0.9942, 0.3828], ["O", 0.0614, 0.2199, 0.4576], ["Sc", 0.1408, 0.4136, 0.4018], ["O", 0.2696, 0.5903, 0.7752], ["Sc", 0.1208, 0.208, 0.604], ["O", 0.6198, 0.5913, 0.3512], ["O", 0.0145, 0.0163, 0.5569], ["O", 0.3939, 0.8386, 0.6372], ["O", 0.6022, 0.9512, 0.7268], ["O", 0.9476, 0.0714, 0.7784], ["O", 0.9552, 0.5402, 0.3383], ["Sc", 0.9916, 0.8734, 0.4898], ["Sc", 0.0653, 0.6923, 0.5663], ["Sc", 0.8749, 0.0702, 0.5206], ["O", 0.0592, 0.3374, 0.719], ["O", 0.4784, 0.1024, 0.705], ["Sc", 0.3372, 0.6729, 0.483], ["O", 0.5801, 0.2821, 0.7954], ["Hf", 0.2706, 0.4418, 0.7255], ["O", 0.1127, 0.7816, 0.4845], ["O", 0.0219, 0.8595, 0.7791], ["Sc", 0.929, 0.2449, 0.79], ["O", 0.8392, 0.3842, 0.6131], ["O", 0.3132, 0.4781, 0.4637], ["Hf", 0.9939, 0.7237, 0.7187], ["Sc", 0.6642, 0.0213, 0.3077], ["Hf", 0.8995, 0.8814, 0.6232], ["O", 0.4583, 0.6999, 0.5569], ["O", 0.4257, 0.0684, 0.4324], ["O", 0.9184, 0.6811, 0.6364], ["O", 0.1184, 0.7134, 0.8591], ["O", 0.8512, 0.74, 0.5471], ["O", 0.2574, 0.3077, 0.3798], ["O", 0.1971, 0.2575, 0.2339], ["Sc", 0.4211, 0.2464, 0.7418], ["Sc", 0.6544, 0.2078, 0.6535], ["O", 0.6922, 0.064, 0.503], ["O", 0.6045, 0.7269, 0.784], ["Sc", 0.0317, 0.637, 0.416], ["O", 0.4246, 0.6454, 0.6873], ["O", 0.6189, 0.655, 0.4569], ["H", 0.209, 0.3305, 0.2086], ["H", 0.8782, 0.2304, 0.2525], ["H", 0.9527, 0.8495, 0.3136], ["H", 0.6554, 0.3102, 0.266], ["H", 0.8591, 0.3572, 0.8769], ["H", 0.4203, 0.6717, 0.8711], ["H", 0.161, 0.3035, 0.8395], ["H", 0.0252, 0.6881, 0.8714]]}, "definitions": "The barrier for holes is the channel's valence edge less the insulator's, and that for electrons is the insulator's conduction edge less the channel's. By our own rule, the glass's valence edge passes over one filled level for every 20 anions, which in oxides usually puts it 0.2 to 0.7 eV under the highest, and with nitrogen can put it further. Its conduction edge passes over up to as many empty levels that are spread over fewer than ten atoms.", "run_times": ["r²SCAN and HSE06 on the channel in our DFT code, 2 runs (3 to 12 atoms): 22 to 28 s each on 16 vCPUs (AMD EPYC, Intel Xeon).", "melt, quench and vibrations of the glass with PET-MAD, 6 runs (106 atoms): 2,144 to 2,496 s each on 4 vCPUs (AMD EPYC).", "r²SCAN relaxation of the glass in our DFT code, 6 runs (106 atoms): 123 to 432 s each on 16 vCPUs (AMD EPYC).", "levels of the glass in our DFT code, once with HSE06 and twice with dielectric-dependent PBE0, 6 runs (106 atoms): 331 to 593 s each on 16 vCPUs (AMD EPYC).", "melt and quench of the film with PET-MAD, 16 runs (126 atoms): 1,085 to 2,797 s each on 4 vCPUs (AMD EPYC, Intel Xeon).", "relaxation of the sheet on the film with PET-MAD and D3, 16 runs (162 atoms): 327 to 798 s each on 4 vCPUs (AMD EPYC, Intel Xeon).", "r²SCAN+rVV10 relaxation of the stack in our DFT code, 16 runs (162 atoms): 75 to 151 s each on 16 vCPUs (AMD EPYC, Intel Xeon)."]}